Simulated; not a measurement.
{"formula": "CsPuHCl6", "space_group": "P1", "property": "magnetic ordering temperature, exchange couplings and magnons", "method": {"name": "r²SCAN+U (U = 1 eV on Pu) fit to collinear orders' energies, with a classical Monte Carlo", "program": "The DFT code and UppASD 6.0.2", "known_error": "Our tests had too few crystals with such spins to give its error."}, "notes": ["These values belong to the calculated collinear order, which may well not be the real one, and another order would have others.", "The couplings are from the energies of collinear orders, with the relaxed crystal held. 18 runs were made, in cells of up to 36 atoms. The k-meshes have 8 to 18 points.", "The Curie–Weiss temperature is much rougher than an ordering temperature, and can have the wrong sign where couplings compete.", "With the same couplings, quantum spins S would have mean-field and Curie–Weiss temperatures (S + 1)/S times as large as these classical ones.", "With a U the couplings and magnons may still be too strong. Classical spins order too low, which can hide that in the temperature.", "The remaining notes are on the crystal's structure and ground state.", "r²SCAN+U can choose the wrong magnetic order, or give one to a crystal that really has none."], "caution": "Some of these results are doubtful; see the notes after them.", "values": {"curie_temperature_K": null}, "structure": {"cell": {"a": 6.238, "b": 7.236, "c": 7.494, "alpha": 104.21, "beta": 90.55, "gamma": 112.37}, "sites": [["Cs", "1a", 0, 0, 0], ["Pu", "1a", 0.7733, 0.276, 0.5833], ["H", "1a", 0.3293, 0.5308, 0.5077], ["Cl", "1a", 0.0397, 0.486, 0.889], ["Cl", "1a", 0.1476, 0.5209, 0.4], ["Cl", "1a", 0.4916, 0.035, 0.7489], ["Cl", "1a", 0.5618, 0.1302, 0.2522], ["Cl", "1a", 0.5926, 0.556, 0.6639], ["Cl", "1a", 0.9846, 0.0306, 0.4962]], "relaxed_in": "r²SCAN+U (U = 1 eV on Pu)", "starting_structure": "a calculated one from the Alexandria database"}, "ground_state": {"method": "r²SCAN+U", "program": "dft", "energy_above_hull_meV_per_atom": 39, "magnetic_order": "ferromagnetic", "kind_of_order_is_decided_in_this_method": false}, "notes_on_the_results": {"notes": ["Because of the f moments of Pu, none of the figures below is given as a value.", "They are fitted to E = −Σ J e·e over pairs of unit vectors, so a positive J favours parallel spins. There are 6 couplings, out to 9.2 Å, which take in those of longer bonds. Of the couplings, 1 is too small to tell from none, and taken as none. The fit misses the energies by 0.00 meV per spin, where those energies span 0.23 meV per spin. The spins are Pu 4.0 μB, by the orders' net moments. Spin–orbit coupling is left out, and the functional describes the f moments of Pu badly, so what follows may be far from the truth. One of the orders lies 0.06 meV per spin below the calculated order.", "The chief couplings in meV, each with the first atom's number of such neighbours: Pu–Pu +0.03 (2 at 6.24 Å), −0.03 (2 at 7.24 Å), +0.06 (2 at 7.49 Å), 0.00 (2 at 7.54 Å), 0.00 (2 at 9.25 Å).", "All of one atom's couplings add up to: Pu +0.12 meV.", "Cooled in UppASD, the model ends in another collinear order, 0.06 meV per spin below this order. That gain is 48.4% of the cooled state's energy. In that state the Pu–Pu pairs at 7.24 Å that are parallel in this order have a mean cosine of −1.00, and the Pu–Pu pairs at 9.25 Å that are parallel in this order have a mean cosine of −1.00.", "In a classical Monte Carlo (UppASD) the cooled state orders at 0.62 K, against 0.91 K in mean field. That state isn't the collinear order that was calculated. The Curie–Weiss temperature is +0.47 K for these classical spins.", "The remaining notes are on the crystal's structure and ground state.", "The ground state's moments on plutonium are the spins alone, without the orbital moments that spin–orbit coupling brings. The real moments on plutonium, and their order, may be quite different, or they may vanish.", "The magnetic order is undecided, since the lowest states are too close to rank with confidence."]}, "run_times": {"this_property": ["r²SCAN+U single point, 18 runs (spin-polarised): from 29 s (18 atoms, 18 k-points) to 2.5 min (36 atoms, 8 k-points) on 16 vCPUs, summing to 22 min.", "UppASD, classical Heisenberg Monte Carlo temperature scan with the model's ground state (1 spin and 5 couplings per cell, supercells of some thousands of spins): 37 s on 16 vCPUs (AMD EPYC).", "Together these used 6.0 vCPU-hours."]}}